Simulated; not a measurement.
{"material": "amorphous SiO₂/largely crystalline HfO₂ with an oxide layer of Ta, at 3.6×10¹⁴ cations/cm²", "family": "thinner and thicker dipole layers between amorphous silica and largely crystalline hafnia", "design": {"dopant": "Ta", "codopant": null, "share": 50, "cations": 4}, "added_cations_1e14_per_cm2": {"Ta": 3.63}, "method": "Learned potentials made this structure. NEP89 quenched the two films, and PET-MAD relaxed them, and then, with every mass set to 25 u, melted the middle of the stack at 5000 K, held it at 3200 K for 4.5 ps, cooled it to 1400 K in 9 ps and then to 100 K, and relaxed it. r²SCAN at 500 eV (PAW, Γ point, dipole correction) then relaxed it for up to 12 steps, towards 0.12 eV/Å. Atoms tagged 0 stayed where the potentials put them, and those tagged 2 moved as one body. The undoped stacks' and crystalline oxides' values were calculated beforehand in the DFT code, with the same PAW files. A threshold shift is the vacuum step of a blank, which is the same stack with a layer of HfO₂, less this stack's. The blank's layer has as many cations as this one. What HSE06 adds to the blank is taken from a blank with eight. No cell was tested for whether bonds still join the silica to the hafnia.", "check_against_measurements": "At this dose the method failed its check. With La, Al and Y, mean shifts from the blank were 0.165 V off, where predicting no shift gives 0.166, though the three came out in the measured order. From the stack with no layer, which wasn't the check's zero, they were 0.05 V off. The measured values were interpolated or scaled from other doses, and the other elements and quantities are unchecked at this one. Measured with Ta alone, in other stacks: about +0.1 V from a cap of unknown dose (Sato et al., VLSI Symposium 2008).", "limits": "There is no silicon channel, gate metal or fixed charge, and the layer was put at the interface by hand. The potentials have no explicit long-range electrostatics. PET-MAD's energies favour large dipoles more than r²SCAN's do, so it probably exaggerates differences between layers. The slab's free faces can set its gap. The melt's height is fixed by an assumed volume for each oxide, which the added thickness mostly repeats.", "note": "This is one small glass. Its step scatters from glass to glass by 0.6 to 1.2 V, depending on the layer, so only the mean of many is a prediction. A state's shares are as the DFT code divides it among the atoms, and another division would give other shares.", "zero_of_the_shifts": "The blank only adds HfO₂ to HfO₂, which should shift nothing, yet its vacuum step lies 0.21 ± 0.05 V from that of the stack with no layer, for an unknown cause. So the zero of these shifts is unsure by about that much, and those from the blank were mostly more negative than the measured ones.", "threshold_shift_of_all_cells_V": {"mean": -0.264, "standard_error": 0.068, "cells": 128, "mean_from_the_stack_with_no_layer": -0.051}, "r2SCAN": {"vacuum_step_hafnia_less_silica_eV": -1.127, "slab_gap_eV": 4.128, "highest_filled_state_shares": {"O": 0.95, "Si": 0.0, "Hf": 0.05, "Ta": 0.0}, "lowest_empty_state_shares": {"O": 0.38, "Si": 0.02, "Hf": 0.04, "Ta": 0.56}, "threshold_shift_V": -0.711, "largest_force_left_eV_per_angstrom": 0.095, "dopants": {"Ta": {"effective_coordination_number": 4.9, "oxygen_bond_angstrom": 1.94, "share_of_its_oxygens_on_Si": 0.37, "share_of_its_oxygens_on_Hf": 0.58}}, "Si_O_Si_bridges": 42, "oxygens_on_one_Si": 12, "O_O_bonds": 0}, "structure_from_the_learned_potentials": {"cell_angstrom": [10.5, 10.5, 28.0], "elements": "O Si Si O O Si Si O O Si O O O O O O Si Si O O O O O Si O O O O O Si O O Si Si Si O O O O O Si O Si O O Si O Si O O O O O O Si Si Si O Si O Si O O O O O Si Si Si O O O O O O O Hf O O Hf Hf O Hf O Hf O O Hf O O O Hf O O Hf O Hf O O Hf O O O O Hf O O O Hf Hf O O O Hf O Hf O Hf O O O Hf O Hf O Hf O O O Hf O O Hf O O Hf O Hf O O O Hf O O O O O Ta O O O O O O O Ta Ta Ta", "tags": "01110110100100100000110011110000010110001101001101000110001101001101100012212112121121211212222111121122221221122221211121122112121112212211212211111111111111", "positions_angstrom": [[3.617, 1.126, 7.306], [10.286, 2.871, 10.746], [7.837, 0.363, 11.811], [8.097, 0.666, 10.222], [2.63, 7.328, 5.479], [6.536, 3.951, 15.161], [2.427, 1.686, 11.466], [6.095, 4.151, 5.716], [4.76, 1.155, 14.619], [1.507, 3.139, 6.102], [9.418, 0.23, 5.933], [1.912, 8.419, 9.839], [2.141, 4.634, 5.863], [0.182, 6.115, 5.925], [6.277, 2.877, 10.018], [10.441, 2.784, 5.77], [6.279, 2.517, 5.907], [1.749, 6.162, 6.255], [7.219, 9.412, 6.785], [8.988, 1.961, 7.856], [2.215, 8.017, 12.38], [9.026, 0.513, 12.878], [2.459, 2.173, 5.206], [8.832, 9.543, 6.886], [7.224, 5.351, 14.574], [4.185, 8.95, 10.702], [5.274, 8.947, 13.653], [9.338, 5.975, 18.638], [9.32, 8.074, 6.49], [2.61, 7.685, 8.575], [4.846, 8.746, 6.246], [6.202, 2.205, 7.506], [6.778, 5.261, 6.707], [6.257, 8.369, 12.539], [9.443, 6.507, 6.861], [10.443, 1.539, 9.825], [6.731, 1.512, 12.193], [1.699, 2.822, 7.697], [9.465, 6.393, 8.493], [7.808, 2.2, 5.455], [3.999, 2.515, 14.171], [5.799, 7.211, 11.332], [3.26, 8.761, 6.023], [10.391, 4.28, 9.936], [5.09, 1.649, 5.19], [9.194, 1.832, 6.231], [2.908, 1.832, 9.902], [2.605, 9.032, 11.191], [9.324, 9.931, 8.384], [9.241, 5.55, 12.968], [3.969, 6.852, 8.889], [2.619, 8.9, 7.5], [6.53, 4.688, 8.207], [2.264, 0.062, 11.624], [7.102, 2.855, 11.39], [3.077, 2.262, 8.333], [6.088, 8.315, 7.152], [6.265, 6.781, 6.662], [9.715, 5.766, 9.942], [1.063, 2.571, 11.713], [3.602, 1.123, 5.675], [2.726, 2.916, 15.217], [8.343, 5.433, 6.362], [1.749, 6.509, 7.863], [7.078, 9.45, 11.719], [7.368, 7.42, 13.286], [5.746, 3.326, 8.584], [9.193, 0.883, 9.061], [5.0, 7.768, 9.924], [5.972, 8.356, 8.785], [3.092, 10.142, 5.172], [4.138, 3.494, 8.433], [8.676, 7.748, 16.48], [0.234, 7.847, 20.804], [0.283, 9.598, 22.759], [9.474, 2.52, 18.641], [1.649, 9.597, 21.284], [1.68, 0.792, 17.29], [3.642, 4.586, 17.893], [6.897, 2.59, 21.302], [10.353, 7.682, 18.729], [5.486, 0.845, 20.814], [7.914, 9.614, 17.061], [10.449, 2.631, 14.781], [9.489, 4.341, 22.394], [0.101, 6.699, 10.897], [8.341, 9.594, 22.824], [10.485, 0.787, 18.536], [1.106, 4.144, 17.1], [8.009, 4.34, 21.016], [6.565, 4.142, 12.212], [6.897, 6.091, 21.302], [3.084, 9.595, 22.818], [8.343, 6.094, 22.824], [1.648, 2.596, 21.281], [6.81, 9.56, 19.079], [5.472, 7.979, 18.588], [2.17, 5.748, 15.422], [7.537, 2.707, 14.883], [6.901, 9.592, 21.298], [3.694, 7.48, 17.832], [1.346, 9.592, 19.218], [5.527, 2.59, 22.775], [5.482, 4.34, 20.816], [1.647, 6.097, 21.284], [2.763, 7.847, 21.0], [1.183, 7.861, 17.222], [8.012, 7.842, 21.011], [9.487, 7.843, 22.394], [5.543, 4.222, 18.535], [6.217, 6.111, 19.027], [5.483, 7.836, 20.815], [8.342, 2.59, 22.828], [9.49, 0.844, 22.393], [5.528, 6.088, 22.775], [2.615, 9.362, 17.615], [0.232, 4.345, 20.803], [5.592, 0.854, 18.734], [4.222, 9.787, 18.764], [10.109, 7.665, 14.067], [0.285, 2.596, 22.76], [8.866, 1.299, 14.772], [6.62, 2.6, 19.217], [4.23, 4.344, 22.396], [5.527, 9.592, 22.765], [2.378, 6.061, 17.334], [1.356, 6.036, 19.148], [2.766, 0.844, 20.998], [6.275, 0.54, 16.906], [4.231, 7.843, 22.396], [6.096, 8.514, 16.718], [9.94, 5.305, 15.536], [2.553, 2.653, 17.454], [2.762, 4.349, 21.0], [0.283, 6.094, 22.761], [10.355, 4.261, 18.775], [0.237, 0.85, 20.802], [4.232, 0.843, 22.395], [5.089, 3.704, 14.401], [1.493, 2.642, 19.167], [8.014, 0.843, 21.008], [0.755, 6.718, 12.728], [3.085, 2.595, 22.811], [3.085, 6.097, 22.816], [8.182, 5.774, 10.559], [9.346, 0.583, 16.641], [7.499, 10.094, 15.021], [8.832, 6.648, 14.984], [9.376, 9.481, 18.58], [1.255, 4.85, 13.21], [6.307, 4.189, 16.736], [3.431, 2.276, 12.638], [8.754, 2.987, 11.356], [4.304, 2.233, 18.174], [3.726, 9.645, 15.967], [5.436, 10.012, 15.317], [7.571, 5.719, 12.327], [1.032, 4.188, 14.936]]}, "structure_after_r2SCAN": {"cell_angstrom": [10.5, 10.5, 28.0], "elements": "O Si Si O O Si Si O O Si O O O O O O Si Si O O O O O Si O O O O O Si O O Si Si Si O O O O O Si O Si O O Si O Si O O O O O O Si Si Si O Si O Si O O O O O Si Si Si O O O O O O O Hf O O Hf Hf O Hf O Hf O O Hf O O O Hf O O Hf O Hf O O Hf O O O O Hf O O O Hf Hf O O O Hf O Hf O Hf O O O Hf O Hf O Hf O O O Hf O O Hf O O Hf O Hf O O O Hf O O O O O Ta O O O O O O O Ta Ta Ta", "tags": "01110110100100100000110011110000010110001101001101000110001101001101100012212112121121211212222111121122221221122221211121122112121112212211212211111111111111", "positions_angstrom": [[3.617, 1.126, 7.306], [10.219, 2.847, 10.756], [7.708, 0.246, 11.655], [7.954, 0.654, 10.102], [2.63, 7.328, 5.479], [6.238, 3.911, 14.953], [2.332, 1.579, 11.374], [6.095, 4.151, 5.716], [4.391, 1.114, 14.511], [1.507, 3.139, 6.102], [9.418, 0.23, 5.933], [1.869, 8.347, 9.843], [2.141, 4.634, 5.863], [0.182, 6.115, 5.925], [6.256, 2.821, 9.996], [10.441, 2.784, 5.77], [6.279, 2.517, 5.907], [1.749, 6.162, 6.255], [7.219, 9.412, 6.785], [8.988, 1.961, 7.856], [2.149, 7.923, 12.402], [8.902, 0.269, 12.711], [2.459, 2.173, 5.206], [8.832, 9.543, 6.886], [6.871, 5.339, 14.396], [4.132, 8.873, 10.707], [4.963, 8.887, 13.404], [8.852, 5.819, 18.356], [9.32, 8.074, 6.49], [2.61, 7.685, 8.575], [4.846, 8.746, 6.246], [6.202, 2.205, 7.506], [6.778, 5.261, 6.707], [6.108, 8.346, 12.453], [9.443, 6.507, 6.861], [10.36, 1.508, 9.839], [6.681, 1.429, 12.161], [1.699, 2.822, 7.697], [9.465, 6.393, 8.493], [7.808, 2.2, 5.455], [3.716, 2.488, 14.003], [5.74, 7.114, 11.267], [3.26, 8.761, 6.023], [10.313, 4.252, 9.942], [5.09, 1.649, 5.19], [9.194, 1.832, 6.231], [2.852, 1.745, 9.843], [2.543, 8.93, 11.212], [9.324, 9.931, 8.384], [8.962, 5.613, 12.914], [3.969, 6.852, 8.889], [2.619, 8.9, 7.5], [6.53, 4.688, 8.207], [2.195, -0.033, 11.595], [7.058, 2.793, 11.379], [3.077, 2.262, 8.333], [6.088, 8.315, 7.152], [6.265, 6.781, 6.662], [9.672, 5.764, 9.971], [0.986, 2.442, 11.689], [3.602, 1.123, 5.675], [2.333, 2.862, 14.903], [8.343, 5.433, 6.362], [1.749, 6.509, 7.863], [6.875, 9.382, 11.531], [7.2, 7.443, 13.243], [5.746, 3.326, 8.584], [9.139, 0.874, 9.039], [4.975, 7.749, 9.887], [5.972, 8.356, 8.785], [3.092, 10.142, 5.172], [4.138, 3.494, 8.433], [8.342, 7.635, 16.407], [-0.272, 7.683, 20.434], [-0.223, 9.434, 22.389], [9.032, 2.399, 18.26], [1.143, 9.432, 20.914], [1.251, 0.657, 16.916], [3.199, 4.472, 17.457], [6.392, 2.426, 20.932], [9.848, 7.553, 18.336], [4.98, 0.68, 20.444], [7.498, 9.496, 16.812], [10.039, 2.441, 14.488], [8.984, 4.177, 22.024], [0.011, 6.652, 11.007], [7.836, 9.43, 22.454], [10.056, 0.671, 18.197], [0.725, 4.042, 16.723], [7.503, 4.176, 20.646], [6.45, 4.07, 12.152], [6.392, 5.927, 20.932], [2.578, 9.43, 22.448], [7.838, 5.93, 22.454], [1.143, 2.432, 20.911], [6.318, 9.402, 18.736], [4.977, 7.82, 18.232], [1.573, 5.822, 14.912], [7.213, 2.66, 14.665], [6.395, 9.428, 20.928], [3.23, 7.331, 17.409], [0.884, 9.434, 18.84], [5.022, 2.426, 22.404], [4.976, 4.175, 20.446], [1.142, 5.932, 20.914], [2.258, 7.683, 20.63], [0.711, 7.731, 16.848], [7.506, 7.678, 20.64], [8.982, 7.679, 22.024], [5.055, 4.074, 18.208], [5.712, 5.97, 18.691], [4.978, 7.671, 20.445], [7.836, 2.426, 22.457], [8.984, 0.679, 22.023], [5.022, 5.924, 22.405], [2.134, 9.222, 17.229], [-0.274, 4.181, 20.432], [5.098, 0.706, 18.398], [3.735, 9.629, 18.391], [9.89, 7.607, 14.082], [-0.221, 2.432, 22.39], [8.423, 1.132, 14.513], [6.129, 2.431, 18.871], [3.725, 4.18, 22.026], [5.021, 9.428, 22.395], [1.893, 5.946, 16.895], [0.888, 5.896, 18.731], [2.26, 0.68, 20.628], [5.889, 0.416, 16.614], [3.725, 7.679, 22.026], [5.675, 8.387, 16.384], [9.496, 5.112, 15.346], [2.111, 2.518, 17.102], [2.256, 4.184, 20.63], [-0.222, 5.93, 22.39], [9.898, 4.146, 18.395], [-0.269, 0.686, 20.432], [3.726, 0.679, 22.024], [4.761, 3.693, 14.254], [1.032, 2.487, 18.793], [7.509, 0.678, 20.637], [0.685, 6.652, 12.895], [2.579, 2.431, 22.441], [2.579, 5.933, 22.445], [8.09, 5.72, 10.482], [8.949, 0.43, 16.344], [7.112, 9.973, 14.734], [8.52, 6.58, 14.835], [8.908, 9.4, 18.338], [0.784, 4.617, 12.9], [6.014, 4.105, 16.528], [3.367, 2.25, 12.438], [8.698, 2.926, 11.391], [3.865, 2.103, 17.776], [3.274, 9.481, 15.582], [5.011, 9.899, 15.084], [7.326, 5.725, 12.185], [0.554, 3.983, 14.609]]}, "run_times": ["melt and quench of 2 cells with the learned potential PET-MAD, 64 runs (158 atoms): 1,997 to 5,531 s each on 4 vCPUs (AMD EPYC, Intel Xeon).", "r²SCAN relaxation, 128 runs (158 atoms): 118 to 1,079 s each on 16 vCPUs (AMD EPYC, Intel Xeon).", "HSE06 single point, 4 runs (158 atoms): 459 to 984 s each on 16 vCPUs (AMD EPYC, Intel Xeon)."]}